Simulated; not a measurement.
{"formula": "Na8Fe2O7", "space_group": "P2_1/c", "property": "magnetic ordering temperature, exchange couplings and magnons", "method": {"name": "r²SCAN linear response, with a classical Monte Carlo", "program": "The DFT code and UppASD 6.0.2"}, "notes": ["The spins are turned slightly, with all the electrons free to relax, and the energy is mapped on E = −Σ J e·e over pairs of unit vectors, so a positive J favours parallel spins.", "The magnons are from linear spin-wave theory without anisotropy.", "The response leaves out the U with which the crystal was relaxed.", "The Curie–Weiss temperature is much rougher than an ordering temperature, and can have the wrong sign where couplings compete.", "A coupling's neighbours are the number of such pairs that an atom of its first site has, on average.", "With the same couplings, quantum spins S would have mean-field and Curie–Weiss temperatures (S + 1)/S times as large as these classical ones.", "An element's sites are numbered as they come in the structure.", "The remaining notes are on the crystal's structure and ground state.", "In our tests on oxides, the gap in r²SCAN with a U missed measured ones by 0.5 eV on average, and was about as often too wide as too narrow.", "r²SCAN+U can choose the wrong magnetic order, or give one to a crystal that really has none."], "caution": "Some of these results are doubtful; see the notes after them.", "values": {"neel_temperature_K": null, "mean_field_temperature_K": 244, "curie_weiss_temperature_K": -241, "model_keeps_the_order": true, "magnon_bandwidth_meV": 9.2, "fastest_magnon_speed_km_per_s": 3.8, "slowest_magnon_speed_km_per_s": 2.7, "mean_spins_with_what_they_induce_μB": {"Fe1": 4.93, "Fe2": 4.93}, "chief_couplings": [{"pair": "Fe1–Fe2", "distance_Å": 3.32, "neighbours": 1, "spins": "opposed", "J_meV": -60.5}, {"pair": "Fe1–Fe2", "distance_Å": 5.49, "neighbours": 1, "spins": "parallel", "J_meV": 0.6}, {"pair": "Fe1–Fe2", "distance_Å": 5.89, "neighbours": 1, "spins": "opposed", "J_meV": -0.38}, {"pair": "Fe1–Fe1", "distance_Å": 6.98, "neighbours": 2, "spins": "opposed", "J_meV": -0.48}]}, "structure": {"cell": {"a": 8.669, "b": 10.935, "c": 10.035, "beta": 107.72}, "sites": [["Na", "4e", -0.0007, 0.2322, 0.1274], ["Na", "4e", 0.067, 0.0261, 0.644], ["Na", "4e", 0.1608, 0.5045, 0.4847], ["Na", "4e", 0.2131, 0.2496, 0.9295], ["Na", "4e", 0.2426, 0.5521, 0.7905], ["Na", "4e", 0.3824, 0.025, 0.579], ["Na", "4e", 0.3955, 0.7404, 0.468], ["Na", "4e", 0.4126, 0.0367, 0.8563], ["Fe", "4e", 0.1926, 0.7177, 0.1538], ["Fe", "4e", 0.4067, 0.204, 0.2261], ["O", "4e", 0.0413, 0.6502, 0.6063], ["O", "4e", 0.1726, 0.6153, 0.9965], ["O", "4e", 0.1793, 0.619, 0.3028], ["O", "4e", 0.2467, 0.1746, 0.6824], ["O", "4e", 0.3939, 0.1105, 0.0658], ["O", "4e", 0.3973, 0.6985, 0.7173], ["O", "4e", 0.3971, 0.1119, 0.3811]], "relaxed_in": "r²SCAN+U (U = 2.5 eV on Fe)", "starting_structure": "a measured one from the Crystallography Open Database"}, "ground_state": {"method": "r²SCAN+U", "program": "dft", "energy_above_hull_meV_per_atom": 0, "magnetic_order": "antiferromagnetic"}, "notes_on_the_results": {"notes": ["In this calculation it is an insulator. The moments on O1 (0.24 μB), O2 (0.24 μB), O3 (0.26 μB), O4 (0.25 μB), O5 (0.25 μB) and O7 (0.25 μB) count as induced, and not as spins. Induced moments are by Hirshfeld's partitioning.", "All of one atom's couplings add up to: Fe1 +63.8, Fe2 +62.2 meV. In such a sum each counts as positive where it favours this order. The model fades them out between 7 and 14 Å, and each sum is of the faded ones, though the chief couplings are given whole. In the model, parallel spins lie 63 meV per spin above this order, with the structure held.", "In the model this order is stable against every small turn, so no spiral, canting or other order lies lower.", "In a classical Monte Carlo (UppASD) it orders at 15 K, against 244 K in mean field. Many other orders have almost the same energy, and the order in which the simulated sample began may only be frozen in, so the Monte Carlo's figure is an upper bound.", "The response is on a k-mesh of 12 points, with a smearing of 0.05 eV.", "For Cr, Mn, Fe and Ni, r²SCAN's couplings are usually too strong (judging by Alaei et al., arXiv:2504.15764). Classical spins order too low, which partly hides that in the temperature."]}, "run_times": {"this_property": ["r²SCAN single point (136 atoms, 12 k-points, spin-polarised, light settings): 41 s on 16 vCPUs (AMD EPYC).", "r²SCAN single point with exchange couplings (136 atoms, 12 k-points, spin-polarised): 34 min on 60 vCPUs (Intel Xeon).", "UppASD, classical Heisenberg Monte Carlo temperature scan with the model's ground state and spin waves (16 spins and 828 couplings per cell, supercells of some thousands of spins): 2.6 min on 2 vCPUs (AMD EPYC).", "Together these used 34 vCPU-hours."]}}